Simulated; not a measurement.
{"formula": "RbCuMgCl6", "space_group": "C2", "property": "relaxed structure and formation energy", "method": {"name": "r²SCAN+rVV10", "program": "dft"}, "notes": ["A learned potential took the relaxation's first steps, and DFT finished it. No distortion of lower symmetry was looked for, except any that an order of spins or orbitals brings, so the crystal may be unstable against one.", "The hull is built from a list of measured and predicted phases of these elements, in the same method. Most of those were relaxed by a learned potential and then loosely by DFT, which in a few left the potential's cell as it was.", "In our tests the cohesive energies of 22 transition metals missed by 0.4 eV per atom on average, and a compound carries its elements' errors in proportion.", "A label such as Cl1 counts that element's sites, in the structure's order.", "The formation energy is relative to bcc Rb, fcc Cu, hcp Mg and Cl₂ molecules.", "Our list of phases has no other structure of this formula, so none was compared."], "caution": "Some of these results are doubtful; see the notes after them.", "structure": {"cell": {"a": 6.757, "b": 9.97, "c": 7.338, "beta": 97.36}, "sites": [["Rb", "2a", 0, 0, 0], ["Cu", "2b", 0, 0.7106, 0.5], ["Mg", "2b", 0, 0.3489, 0.5], ["Cl", "4c", 0.1295, 0.5531, 0.6851], ["Cl", "4c", 0.1881, 0.2293, 0.7429], ["Cl", "4c", 0.1832, 0.8619, 0.66]], "relaxed_in": "r²SCAN+rVV10", "before_relaxation": {"source": "a calculated one from the Alexandria database", "space_group": "C2", "cell": {"a": 6.967, "b": 10.243, "c": 7.49, "beta": 96.77}, "sites": [["Rb", "2a", 0, 0, 0], ["Cu", "2b", 0, 0.6982, 0.5], ["Mg", "2b", 0, 0.341, 0.5], ["Cl", "4c", 0.1194, 0.542, 0.6843], ["Cl", "4c", 0.1782, 0.2269, 0.7423], ["Cl", "4c", 0.1803, 0.8459, 0.6578]]}}, "values": {"formation_energy_eV_per_atom": -1.486, "energy_above_hull_meV_per_atom": 87, "cohesive_energy_eV_per_atom": 3.11, "band_gap_eV": 0.6, "gap_is_direct": false, "least_direct_gap_eV": 0.67, "density_g_per_cm3": 2.61, "volume_Å3_per_atom": 27.24, "magnetic_order": "none", "dimensions_of_bonding": 3, "is_polar": true, "nearest_neighbours_Å": {"Cu–Cl": 2.18, "Mg–Cl": 2.37, "Rb–Cl": 3.23}, "neighbours": {"Rb": "8 Cl (4 at 3.23, 2 at 3.32 and 2 at 3.78 Å)", "Cu": "6 Cl (2 at 2.18, 2 at 2.19 and 2 at 2.94 Å) [CuCl₄ square]", "Mg": "6 Cl (2 at 2.37, 2 at 2.54 and 2 at 2.57 Å) [MgCl₆ octahedron, angles 73 to 120°]", "Cl1": "1 Cu at 2.18 Å, 1 Mg at 2.54 Å and 1 Rb at 3.23 Å", "Cl2": "1 Mg at 2.37 Å, 1 Cu at 2.94 Å and 2 Rb at 3.32 and 3.78 Å", "Cl3": "1 Cu at 2.19 Å, 1 Mg at 2.57 Å and 1 Rb at 3.23 Å"}, "shortest_distances_of_other_pairs_Å": {"Cu–Mg": 3.61}, "lowest_mixture_of_other_formulas": [{"formula": "RbMgCl3", "space_group": "P6_3/mmc", "share_of_atoms": 0.556, "formation_energy_eV_per_atom": -2.307, "structure_is_from": "the Materials Project"}, {"formula": "CuCl2", "space_group": "C2/m", "share_of_atoms": 0.333, "formation_energy_eV_per_atom": -0.804, "structure_is_from": "the Materials Project"}, {"formula": "Cl2", "space_group": "Cmce", "share_of_atoms": 0.111, "formation_energy_eV_per_atom": -0.207, "structure_is_from": "the Materials Project"}], "energy_above_that_mixture_meV_per_atom": 87}, "notes_on_the_results": {"notes": ["With a gap as narrow as this crystal's, r²SCAN+rVV10 can put the wrong valley lowest, as it does in Ge.", "Through its 6 Cl, Cu shares edges with 3 Mg. Through its 6 Cl, Mg shares edges with 3 Cu. That count leaves out Rb.", "No moments survive from a start with parallel spins.", "The band gap is indirect, from the zone-boundary point k = (0, 0, 0.5) to a point near k = (0.01, 0.56, 0.49). The least direct gap lies at a point near k = (0.01, 0.53, 0.5). Here k is in the reciprocal axes of the conventional cell.", "At its size, the gap in r²SCAN+rVV10 is typically 20 to 40% too narrow, by our tests, and can be under half the real one."], "on_the_method": {"known_error": "On compounds with a large volume per atom in our tests, it missed measured formation enthalpies by 0.06 eV per atom and volumes by 1.7% on average. Its competing phases and elements may have used any of our builds. Put on one zero, their energies agreed within 0.13 meV per atom in nine of ten, but about one magnetic run in fifty ended in another state."}}, "run_times": {"relaxation_and_ground_state": ["The learned potential PET-MAD, first guess at the structure, which DFT may not use (9 atoms): 13 s on 4 vCPUs (Intel Xeon).", "r²SCAN+rVV10 single point (9 atoms, 45 k-points, spin-polarised): 28 s on 4 vCPUs (Intel Xeon).", "r²SCAN+rVV10 single point, 2 runs (9 atoms): 5 s (192 k-points) and 13 s (180 k-points) on 16 vCPUs.", "r²SCAN+rVV10 relaxation (9 atoms, 72 k-points, 6 steps): 13 s on 16 vCPUs (Intel Xeon).", "r²SCAN+rVV10 single point with band energies, 2 runs (9 atoms, 100 k-points): 9 s (bands at 41 k-points) and 19 s (bands at 159 k-points) on 16 vCPUs (Intel Xeon).", "r²SCAN+rVV10 single point with band energies (9 atoms, 100 k-points, bands at 30 k-points): 43 s on 4 vCPUs (Intel Xeon).", "Together these used 21 vCPU-minutes."]}}